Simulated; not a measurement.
{"formula": "BaCaF4", "space_group": "I4_1/amd", "property": "orbital make-up of the electronic states", "method": {"name": "r²SCAN, with Löwdin's projections of the states", "program": "our DFT code", "known_error": "In our tests on 61 crystals, our DFT code and VASP agreed within 0.05 eV on a centre and 1 point on a share nine times in ten, but another choice of orbitals often changes a share by 10 to 60% of itself, and typically moves a centre by 0.1 eV, or by 0.3 for an early metal's d and 0.7 for a metal's p."}, "notes": ["Our DFT code projects the states on free atoms' orbitals, made orthogonal by Löwdin's method, and our own script averages over energy, so counts and shares are approximate.", "A shell's centre is the mean energy of the middle 80% of its filled states, over all its element's atoms, and its marks are the means around their 10% and 90% points. Its count includes its share of the bonds, so a formally empty shell has one too.", "What a shell has below the lowest energy that is counted, as in the 2s bands of N, O and F, is left out, so its count can be short.", "Energies are from the valence-band top, and states are counted down to −12 eV, or −17 for Ba 5p. A shell may have gaps between its marks, so its centre is a mean and needn't be a level. Weight in a distant band can pull a mark far out, and the centre too.", "The shares of the highest filled and the lowest empty state are means over any states that are degenerate with them. Those within 0.3 eV can differ, since a flatter band nearby can outweigh that state.", "The empty d shells of Ba and Ca are projected on for the shares, and not for the counts.", "The d shells of Ba and Ca are wide enough to take in part of the neighbours' states, so their weight in the filled states can be too high.", "These states are calculated without spin–orbit coupling, which would split Ba 5p.", "The remaining notes are on the crystal's structure and ground state.", "The gap of a halide in r²SCAN is typically 25 to 35% too narrow, by our tests."], "caution": "Some of these results are doubtful; see the notes after them.", "structure": {"origin_choice": 2, "cell": {"a": 5.881, "c": 11.433}, "sites": [["Ba", "4a", 0, 0.75, 0.125], ["Ca", "4b", 0, 0.25, 0.375], ["F", "16f", 0.2796, 0, 0]], "relaxed_in": "r²SCAN", "starting_structure": "a calculated one from the Alexandria database"}, "values": {"filled_shells": {"Ba 5p": {"electrons_per_atom": 5.9, "centre_eV": -8.17, "lower_mark_eV": -8.3, "upper_mark_eV": -6.2}, "F 2p": {"electrons_per_atom": 5.8, "centre_eV": -1.02, "lower_mark_eV": -1.8, "upper_mark_eV": -0.2}}, "shares_within_0.3_eV_of_the_valence_band_top_percent": {"F 2p": 95, "Ba 5d": 1, "the rest": 4}, "shares_within_0.3_eV_of_the_conduction_band_bottom_percent": {"Ba 5d": 10, "F 2p": 2, "Ca 3d": 2, "the rest": 85}, "shares_of_the_highest_filled_state_percent": {"F 2p": 94, "the rest": 6}, "shares_of_the_lowest_empty_state_percent": {"Ba 5d": 2, "the rest": 98}}, "ground_state": {"method": "r²SCAN", "program": "our DFT code", "energy_above_hull_meV_per_atom": 55, "magnetic_order": "none"}, "notes_on_the_results": {"notes": ["The highest energy at which Ba 5p holds most of the states is −7.94 eV, and the next band begins 5.55 eV above that.", "The rest of the states lies in shells that aren't named, such as most elements' outer s, or in no orbital, as between the atoms. At the conduction-band bottom it is so large that the named shells are a poor description. Most metals' empty p shells aren't projected on, so their neighbours' counts and shares take in part of that weight."]}, "run_times": {"this_property": ["Our DFT code, r²SCAN single point with density of states, 2 runs (12 atoms, 5×5×5 k-mesh, 11×11×11 k-mesh for the density of states): 11 to 17 s each on 16 vCPUs.", "Of these, the runs added for the analysis of the shells (methods run: r²SCAN) used 2.9 vCPU-minutes.", "Of these, the runs added for the analysis of the band edges (methods run: r²SCAN) used 4.5 vCPU-minutes.", "A calculation may also rest on runs that weren't added for it."]}}